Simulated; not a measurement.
{"formula": "ZrNb2Sb", "space_group": "Cmcm", "property": "electric field gradients and quadrupole couplings", "method": {"name": "r²SCAN", "program": "dft", "known_error": "In our tests on 74 crystals, 83 quadrupole couplings of various elements lay typically 10% from the measured ones, and within 25% four times in five, though small ones can be far off."}, "notes": ["The gradients are for atoms at rest. Vzz is the tensor's principal value of largest size. A coupling is the size of eQVzz/h, for the isotope's tabulated quadrupole moment Q (Stone, IAEA, INDC(NDS)-0833, 2021). A site's number counts its element's sites in the structure's order.", "Spin–orbit coupling is left out, which can move the gradients at and beside Sb. In our tests it moved some heavy elements' by next to nothing, and Bi's in Bi₂Se₃ by over half."], "caution": "Some of these results are doubtful; see the notes after them.", "structure": {"cell": {"a": 4.375, "b": 20.443, "c": 3.642}, "sites": [["Zr", "4c", 0, 0.1945, 0.25], ["Nb", "4c", 0, 0.5554, 0.25], ["Nb", "4c", 0, 0.9406, 0.25], ["Sb", "4c", 0, 0.3387, 0.25]], "relaxed_in": "r²SCAN", "starting_structure": "a calculated one from the Alexandria database"}, "values": {"sites": {"Zr": {"Vzz_1e21_V_per_m2": -5.39, "asymmetry": 0.58, "isotope": "91Zr", "quadrupole_coupling_size_MHz": 23.0, "highest_NQR_line_MHz": 6.51}, "Nb1": {"Vzz_1e21_V_per_m2": -3.31, "asymmetry": 0.18, "isotope": "93Nb", "quadrupole_coupling_size_MHz": 25.6, "highest_NQR_line_MHz": 4.26}, "Nb2": {"Vzz_1e21_V_per_m2": -3.99, "asymmetry": 0.91, "isotope": "93Nb", "quadrupole_coupling_size_MHz": 30.9, "highest_NQR_line_MHz": 4.79}, "Sb": {"Vzz_1e21_V_per_m2": -1.32, "asymmetry": 0.89, "Vzz_axis": "along b (towards a neighbouring Zr)", "isotope": "121Sb", "quadrupole_coupling_size_MHz": 17.3, "highest_NQR_line_MHz": 4.66}}}, "ground_state": {"method": "r²SCAN", "program": "dft", "energy_above_hull_meV_per_atom": 24, "magnetic_order": "none"}, "notes_on_the_results": {"notes": ["By Löwdin's projections, Sb's p orbital along the axis of Vzz holds 1.24 electrons, and the two across it 1.21 each on average. These counts move charge from anions to cations, so they compare only between sites with like neighbours, and to about 0.03 electron. In our tests an imbalance of under 0.2 electron followed the gradient poorly.", "At Zr, Nb1 and Nb2, a coarser mesh of k-points may change the gradient by up to a quarter, or by 0.04 × 10²¹ V/m² where it is small.", "Where the asymmetry is near 1, Vzz's sign and axis say little.", "The remaining notes are on the crystal's structure and ground state.", "Another structure of this formula, one built by analogy with a form of ZrTi₂Sb, in space group Cmcm too, with much the same sites, lies 19 meV per atom below the crystal."]}, "run_times": {"this_property": ["r²SCAN single point with electric field gradients, 2 runs (8 atoms): 16 s (1,152 k-points) and 20 s (2,448 k-points) on 16 vCPUs.", "r²SCAN single point (8 atoms, 560 k-points): 29 s on 4 vCPUs (AMD EPYC).", "Together these used 12 vCPU-minutes."]}}